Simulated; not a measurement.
{"formula": "Mg3Si2O5(OH)4", "space_group": "P31m", "property": "effective masses", "method": {"name": "r²SCAN+rVV10 without spin–orbit coupling or phonons, as the bare bands' conductivity masses, averaged over each edge's carriers at 300 K", "program": "The DFT code and BoltzTraP2 26.3.1", "known_error": "We have no test on bands as narrow as its holes', whose masses depend strongly on the functional, and whose real carriers often hop as small polarons, while in our tests the electrons' masses of 12 semiconductors were 8% off HSE06's."}, "notes": ["A carrier's mass is the harmonic mean over directions.", "The distance to the next band is the least at one k-point, among the states within 0.1 eV of the edge.", "Values are capped at 50 mₑ. A heavier mass is only rough, and the interpolation's noise can make it far too light.", "The remaining notes are on the crystal's structure and ground state.", "The gap in r²SCAN+rVV10 is typically 20 to 30% too narrow, by our tests."], "structure": {"cell": {"a": 5.302, "c": 7.216}, "sites": [["Mg", "3c", 0.3316, 0, 0], ["H", "1a", 0, 0, 0.2891], ["H", "3c", 0.6527, 0, 0.7329], ["Si", "2b", "1/3", "2/3", 0.3837], ["O", "1a", 0, 0, 0.1562], ["O", "2b", "1/3", "2/3", 0.1629], ["O", "3c", 0.5076, 0, 0.4675], ["O", "3c", 0.6656, 0, 0.8657]], "relaxed_in": "r²SCAN+rVV10", "starting_structure": "a measured one from the Crystallography Open Database"}, "values": {"electron_mass_mₑ": 0.52, "electron_masses_by_direction_mₑ": {"in the ab plane": 0.49, "along c": 0.6}, "electron_density_of_states_mass_mₑ": 0.51, "effective_density_of_conduction_states_at_300_K_per_cm3": 9.3e+18, "conduction_bottom_at": "Γ", "distance_to_the_next_conduction_band_eV": 2.82, "hole_mass_mₑ": 4.2, "hole_masses_by_direction_mₑ": {"in the ab plane": 2.8, "along c": "over 50"}, "hole_density_of_states_mass_mₑ": 10, "effective_density_of_valence_states_at_300_K_per_cm3": 8e+20, "valence_top_at": "A", "distance_to_the_next_valence_band_eV": 0.0}, "ground_state": {"method": "r²SCAN+rVV10", "program": "dft", "energy_above_hull_meV_per_atom": 0, "magnetic_order": "none"}, "notes_on_the_results": {"notes": ["The valence band comes within 0.02 eV of its top at Γ too.", "Holes, whose edge lies at A: 2.83 mₑ in the ab plane and 2300 along c, with a harmonic mean of 4.24. Their band comes within 0.02 eV of that edge at Γ, where the gap counts as direct. Their density-of-states mass, with all bands and valleys, is 10.1 mₑ. Two bands meet at the edge."]}, "run_times": {"this_property": ["r²SCAN+rVV10 single point with band energies, 5 runs (18 atoms, 81 k-points): from 7 s (bands at 50 k-points) to 19 s (bands at 320 k-points) on 16 vCPUs (AMD EPYC), summing to 55 s.", "r²SCAN+rVV10 single point with band energies (18 atoms, 81 k-points, bands at 1 k-point): 9 s on 4 vCPUs (AMD EPYC).", "BoltzTraP2, band interpolation and Boltzmann transport (18 atoms, 4 bands, 312 irreducible k-points): 7 s on 4 vCPUs (AMD EPYC).", "Together these used 16 vCPU-minutes."]}}